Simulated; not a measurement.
{"formula": "MnP", "space_group": "Pnma", "property": "magnetocrystalline anisotropy and orbital moments", "method": {"name": "r²SCAN with spin–orbit coupling, in the projected form, by second variation, summed by tetrahedra, without the spins' canting", "program": "dft", "known_error": "On 20 ferromagnetic metals in our tests, given their measured structures and orders, it had the measured easy direction for 16 and the anisotropy constant within a factor of two for 10, but another order can reverse its sign. r²SCAN has no unique form for spins that can tilt. On 60 random magnets with small cells, in the DFT code but with smearing, older PAW data and coarser k-meshes, the spin–orbit part in its multicollinear form, which we trust less, differed from the projected form's by a median of 21%, and had the other sign for 6."}, "notes": ["The anisotropy is for 0 K, and includes the dipolar energy. We haven't tested the orbital moments against measurements.", "The remaining notes are on the crystal's structure and ground state.", "r²SCAN can give a metal moments that are too large, or that the real one lacks, and can choose the wrong order."], "caution": "The crystal's structure or ground state is in some doubt; see the notes after the results.", "structure": {"cell": {"a": 5.223, "b": 3.216, "c": 5.877}, "sites": [["Mn", "4c", 0.0037, 0.25, 0.1969], ["P", "4c", 0.1868, 0.25, 0.57]], "relaxed_in": "r²SCAN", "starting_structure": "a measured one from the Crystallography Open Database"}, "values": {"anisotropy_constant_MJ_per_m3": 0.55, "anisotropy_energy_meV_per_magnetic_atom": 0.085, "easy_axis": "b", "hard_axis": "[1 0 0.32]", "direction_is_clear_of_the_k_point_error": true, "orbital_moments_μB": {"spins along b": {"Mn": 0.018}, "spins along [−0.41 0 1]": {"Mn": 0.018}}}, "measured": ["The measured direction of the moments is perpendicular to the 5.92 Å axis, rotating in a double helix, below about 50 K (quoted by Cheng et al., arXiv:1412.7883, 2014).", "A measured direction is that of the real order, which may not be the calculated one, and can change with temperature."], "ground_state": {"method": "r²SCAN", "program": "dft", "energy_above_hull_meV_per_atom": 0, "magnetic_order": "antiferromagnetic"}, "notes_on_the_results": {"notes": ["In the calculated order, spins are opposed in half of the Mn–Mn pairs at 2.68 Å and in none at 2.82 Å. The real crystal's pattern can be another.", "Spin–orbit coupling is added to the collinear state by second variation. In r²SCAN the spin moments within atomic spheres are Mn ±2.26 and ±2.09; P ±0.05 μB.", "The easiest direction is b. Spins along [−0.41 0 1] cost 0.085 meV per magnetic atom more, and along [1 0 0.32], the hardest, 0.113. The barrier between the first two is K = 0.55 MJ/m³, to within about 0.01 from the k-points and how they are summed. The order has less symmetry than the crystal, and these directions are for one of its domains.", "In meV per magnetic atom, the energy along [−0.41 0 1] less that along b is made of +0.040 from spin–orbit coupling in second variation with smearing, +0.001 from removing the smearing and +0.044 from the dipolar fields between the atoms (without a sample's shape). Half the change in each element's spin–orbit energy is Mn +0.035, P +0.005. That splits what two elements cause together equally between them, and would add up to the first part if second order were exact.", "Orbital moments are means over a site's atoms, projected on orthogonalised (Löwdin) atomic orbitals, in second variation, and positive where parallel to the atom's spin.", "The dipolar part is summed over the spin density of the run without spin–orbit coupling. It leaves out each atom's field on itself, taking an atom to be all the points that lie nearest to it. With touching spheres as the atoms, it would be +0.045 meV per magnetic atom, in place of +0.044.", "In its projected form, r²SCAN sees the spin density only along the direction that is being tested, so a tilt of the spins away from that direction has no exchange field. Symmetry lets the spins cant when they lie along some of these directions. The projected form leaves out the energy of that canting, which can exceed the whole anisotropy, and reverse its sign.", "The finest k-mesh has 1,728 points. The directions' energies are summed on it by tetrahedra, which have no smearing but converge more slowly with the k-mesh. The density, the spin and orbital moments and the elements' shares have a Gaussian smearing of 0.1 eV. The PAW data and the cutoff, of 528 eV, are the defaults of the DFT code.", "The remaining notes are on the crystal's structure and ground state.", "In its magnetic order, a distortion shifts atoms by up to 0.02 Å, which is averaged out in the structure that is given."]}, "run_times": {"this_property": ["r²SCAN single point (16 atoms, 216 k-points, spin-polarised): 35 s on 8 vCPUs (Intel Xeon).", "NumPy and SciPy, dipolar sum over the spin density: 8 s on 8 vCPUs (Intel Xeon).", "r²SCAN single point with force-theorem magnetic anisotropy, continued from the converged state (16 atoms, 216 k-points, 1,728-point k-mesh for the non-self-consistent bands, spin-polarised): 9.3 min on 8 vCPUs (Intel Xeon).", "Together these used 81 vCPU-minutes."]}}